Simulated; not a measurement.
{"formula": "UC10O2N2H10Cl4", "space_group": "P-1", "property": "relaxed structure and formation energy", "method": {"name": "r²SCAN+rVV10", "program": "dft", "known_error": "On molecular and organic crystals with hydrogen in our tests, none with a Hubbard U, it put 14 formation energies 0.1 eV per atom below their measured enthalpies, and made volumes 5% too small, on average. Its competing phases and elements may have used any of our builds. Put on one zero, their energies agreed within 0.13 meV per atom in nine of ten, but about one magnetic run in fifty ended in another state."}, "notes": ["The values with spin–orbit coupling rest on a further run, with no atom moved. All the others leave it out. With Pa to Cm we haven't tested the coupling's effect on the formation energy against measurement, and it can differ much between functionals and between programs.", "The hull is built from a list of measured and predicted phases of these elements, in the same method. Most of those were relaxed by a learned potential and then loosely by DFT, which in a few left the potential's cell as it was.", "In our tests the cohesive energies of Th to Cm missed by up to 1 eV per atom.", "The formation energy leaves out zero-point energy, which matters with so much hydrogen, and in our tests those of compounds rich in N–H bonds lay 0.06 to 0.19 eV per atom below their measured enthalpies.", "The cohesive energy is relative to free atoms, and not to free molecules.", "An organic compound can lie far above the hull and still keep, since its bonds change only over high barriers.", "A label such as H1 counts that element's sites, in the structure's order.", "Our list of phases has no other structure of this formula, so none was compared.", "Uranium has no stable isotope, so this crystal is radioactive.", "In a crystal of molecules, the gap in r²SCAN+rVV10 was typically 35 to 45% narrower than by G₀W₀ in our tests.", "With spin–orbit coupling a gap in r²SCAN+rVV10 is usually too narrow, so it needn't be nearer the real one than the gap without."], "structure": {"cell": {"a": 5.438, "b": 8.581, "c": 8.739, "alpha": 71.08, "beta": 70.86, "gamma": 86.39}, "sites": [["N", "2i", 0.3823, 0.2839, 0.2535], ["H", "2i", 0.1456, 0.4682, 0.172], ["H", "2i", 0.2148, 0.6299, 0.3436], ["H", "2i", 0.2945, 0.7555, 0.4755], ["H", "2i", 0.3543, 0.2227, 0.177], ["H", "2i", 0.3801, 0.896, 0.6596], ["U", "1a", 0, 0, 0], ["C", "2i", 0.265, 0.4261, 0.2539], ["C", "2i", 0.3063, 0.5131, 0.3515], ["C", "2i", 0.418, 0.6981, 0.5513], ["C", "2i", 0.4711, 0.4531, 0.4499], ["C", "2i", 0.4647, 0.7805, 0.6512], ["O", "2i", 0.3265, 0.9437, 0.9228], ["Cl", "2i", 0.0221, 0.926, 0.3171], ["Cl", "2i", 0.1528, 0.3086, 0.9464]], "relaxed_in": "r²SCAN+rVV10", "before_relaxation": {"source": "a measured one from the Crystallography Open Database", "space_group": "P-1", "cell": {"a": 5.567, "b": 8.572, "c": 8.839, "alpha": 71.14, "beta": 73.08, "gamma": 86.53}, "sites": [["N", "2i", 0.379, 0.2892, 0.2514], ["H", "2i", 0.164, 0.474, 0.1837], ["H", "2i", 0.2337, 0.614, 0.3514], ["H", "2i", 0.3209, 0.7433, 0.486], ["H", "2i", 0.353, 0.2386, 0.1877], ["H", "2i", 0.4029, 0.8778, 0.6542], ["U", "1a", 0, 0, 0], ["C", "2i", 0.2693, 0.4314, 0.2508], ["C", "2i", 0.3125, 0.5154, 0.3501], ["C", "2i", 0.4244, 0.6963, 0.5533], ["C", "2i", 0.4721, 0.454, 0.4478], ["C", "2i", 0.4736, 0.7768, 0.6535], ["O", "2i", 0.3046, 0.938, 0.9356], ["Cl", "2i", 0.0279, 0.9338, 0.3107], ["Cl", "2i", 0.159, 0.3052, 0.9445]]}}, "values": {"formation_energy_eV_per_atom": -0.61, "energy_above_hull_meV_per_atom": 181, "cohesive_energy_eV_per_atom": 4.99, "band_gap_eV": 2.48, "gap_is_direct": false, "least_direct_gap_eV": 2.55, "density_g_per_cm3": 2.6, "volume_Å3_per_atom": 12.55, "magnetic_order": "none", "formation_energy_with_spin_orbit_eV_per_atom": -0.613, "band_gap_with_spin_orbit_eV": 2.34, "least_direct_gap_with_spin_orbit_eV": 2.36, "dimensions_of_bonding": 0, "is_polar": false, "nearest_neighbours_Å": {"N–H": 1.02, "H–C": 1.08, "C–C": 1.38, "U–O": 1.78, "H–Cl": 2.45}, "neighbours": {"N": "1 H at 1.02 Å and 2 C at 1.34 Å (C–N–C 122°)", "H1, H2, H3 and H5": "1 C at 1.08 Å", "H4": "1 N at 1.02 Å, facing 1 O at 2.31 Å (N–H···O 119°)", "U": "2 O at 1.78 Å (180° apart) and 4 Cl (2 at 2.67 and 2 at 2.68 Å) [UO₂Cl₄ octahedron, uneven bonds]", "C1 and C5": "1 H at 1.08 Å, 1 N at 1.34 Å and 1 C at 1.38 Å (N–C–C 120°)", "C2 and C3": "1 H at 1.08 Å and 2 C at 1.38 to 1.40 Å (C–C–C 120°)", "C4": "3 C (2 at 1.40 and 1 at 1.48 Å)", "O": "1 U at 1.78 Å", "Cl1 and Cl2": "1 H at 2.45 to 2.49 Å (bonded to another atom) and 1 U at 2.67 to 2.68 Å"}, "lowest_mixture_of_other_formulas": [{"formula": "NH4Cl", "space_group": "P-43m", "share_of_atoms": 0.414, "formation_energy_eV_per_atom": -0.706, "structure_is_from": "the Materials Project"}, {"formula": "C", "share_of_atoms": 0.345}, {"formula": "UOCl2", "space_group": "Pbam", "share_of_atoms": 0.118, "formation_energy_eV_per_atom": -2.8, "structure_is_from": "the Materials Project"}, {"formula": "(H3O)Cl·2H2O", "space_group": "Cc", "share_of_atoms": 0.108, "formation_energy_eV_per_atom": -1.036, "structure_is_from": "the Materials Project"}, {"formula": "UO2", "space_group": "Cmce", "share_of_atoms": 0.015, "formation_energy_eV_per_atom": -3.712, "structure_is_from": "our own calculations"}], "energy_above_that_mixture_meV_per_atom": 181}, "measured": ["Measured at 298 K: a = 5.567 Å, b = 8.572 Å, c = 8.839 Å, α = 71.14°, β = 73.08° and γ = 86.53° (Deifel and Cahill, CrystEngComm, 2009; COD 7201429). The relaxed volume is 4.6% smaller. In the measured cell, the relaxed fractional coordinates put every atom but H within 0.14 Å of its measured place, and every H within 0.21 Å. A measured place of H is often rough, above all where it was found with X-rays, which hardly see H and put it too near the atom that it is bonded to. One U atom's 2 nearest O in the measured crystal lie at a mean of 1.73 Å, and in the relaxed one the same atoms lie at a mean of 1.78 Å. Either the calculation or the measurement may be at fault, since published coordinates are often much less sure than the cell.", "Measured: volume 13.16 Å³/atom (298 K, diffraction)."], "notes_on_the_results": {"notes": ["DFT reaches this structure both by itself and after a learned potential has taken the relaxation's first steps. No distortion of lower symmetry was looked for, except any that an order of spins or orbitals brings, so the crystal may be unstable against one.", "The strongest bonds, judged by their lengths, form separate C₁₀H₁₀N₂ and UO₂Cl₄ groups, and the shortest contact between those is H–O at 2.31 Å. Between atoms other than H it is N–O at 2.94 Å.", "The formation energy is relative to N₂ molecules, H₂ molecules, α-U, graphite, O₂ molecules and Cl₂ molecules.", "No moments survive from a start with parallel spins.", "The band gap is indirect, from the zone-boundary point k = (0.5, 0.5, 0.5) to the zone-boundary point k = (0.5, −0.5, 0). The least direct gap lies at the zone-boundary point k = (0.5, 0.5, 0.5). Here k is in the reciprocal axes of the conventional cell."]}, "run_times": {"relaxation_and_ground_state": ["The learned potential PET-OMat, first guess at the structure, which DFT may not use (29 atoms): 19 s on 4 vCPUs (AMD EPYC).", "r²SCAN+rVV10 single point, 2 runs (29 atoms, 36 k-points, spin-polarised): 10 to 11 s each on 16 vCPUs (AMD EPYC).", "r²SCAN+rVV10 single point (29 atoms, 16 k-points): 13 s on 4 vCPUs (AMD EPYC).", "r²SCAN+rVV10 relaxation, unconverged (29 atoms, 36 k-points, 30 steps): 5.8 min on 16 vCPUs (AMD EPYC).", "r²SCAN+rVV10 relaxation, 4 runs (29 atoms): from 29 s (36 k-points, 2 steps) to 96 s (16 k-points, 8 steps) on 16 vCPUs (AMD EPYC), summing to 4.2 min.", "r²SCAN+rVV10 single point with band energies, 3 runs (29 atoms, 36 k-points): from 10 s (bands at 30 k-points) to 13 s (bands at 114 k-points) on 16 vCPUs (AMD EPYC), summing to 34 s.", "r²SCAN+rVV10+SOC single point with band energies, 2 runs (29 atoms, 16 k-points): 18 s (bands at 14 k-points) and 19 s (with a search for the band edges over many further k-points) on 16 vCPUs (AMD EPYC).", "Together these used 3.1 vCPU-hours."]}}